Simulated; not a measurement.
{"formula": "Mn5S6", "space_group": "C2/m", "property": "Bader charges", "method": {"name": "r²SCAN, with Bader's analysis of the density", "program": "our DFT code", "known_error": "In our tests on over 100 crystals, our DFT code's and VASP's mean charges of an element differed by 0.01 e in the median, and by about 0.3 e at most, in perchlorates, where our DFT code's match a calculation with all the electrons."}, "notes": ["A Bader charge is not an oxidation state: in a salt it's usually smaller, and in an alloy it also counts how the atoms share the space.", "Our own script averages the atoms' charges, and gives any maximum of the density on a bond between two like atoms of a non-metal or metalloid to those atoms.", "Electrons between the atoms, as in an electride, count as an atom's unless the density has a maximum there.", "The remaining notes are on the crystal's structure and ground state.", "Without a U, r²SCAN can turn an insulating sulfide or selenide with moments into a metal, as r²SCAN did GaV₄S₈ in our tests, though most such metals had no gap in HSE06 either.", "r²SCAN can give a metal moments that are too large, or that the real one lacks, and can choose the wrong order.", "r²SCAN's large moments on Mn made several metals' volumes over 5% too large in our tests."], "caution": "The crystal's structure or ground state is in some doubt; see the notes after the results.", "values": {"mean_charges_e": {"Mn": 1.32, "S": -1.1}, "mean_basin_volumes_Å3": {"Mn": 10.6, "S": 23.7}}, "structure": {"cell": {"a": 6.222, "b": 10.768, "c": 6.205, "beta": 109.96}, "sites": [["Mn", "2a", 0, 0, 0], ["Mn", "4g", 0, 0.3327, 0], ["Mn", "4h", 0, 0.1669, 0.5], ["S", "4i", 0.2418, 0, 0.7582], ["S", "8j", 0.2444, 0.1723, 0.2485]], "relaxed_in": "r²SCAN", "starting_structure": "a calculated one from the Alexandria database"}, "ground_state": {"method": "r²SCAN", "program": "our DFT code", "energy_above_hull_meV_per_atom": 31, "magnetic_order": "antiferromagnetic"}, "notes_on_the_results": {"notes": ["The remaining notes are on the crystal's structure and ground state.", "In its magnetic order, a distortion strains the crystal by up to 0.6% and shifts atoms by up to 0.02 Å, which is averaged out in the structure that is given."]}, "run_times": {"this_property": ["Our DFT code, r²SCAN single point with Bader charges (22 atoms, 256 k-points, spin-polarised): 2.5 min on 16 vCPUs (Intel Xeon)."]}}